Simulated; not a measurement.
{"formula": "BeZnSi2As4", "space_group": "I-4", "property": "point defect", "of": {"defect": "interstitial H"}, "method": {"name": "r²SCAN supercell at one k-point, searched from several starting structures in PBEsol, corrected for its size, and set against HSE06's band edges", "program": "VASP 6.6.1, with our DFT code for the band edges and the permittivity, and pydefect 0.10.1 for the correction", "known_error": "Hydrogen's levels were 0.07 eV from measured ones on average in eight semiconductors; formation energies were 0.5 eV off for Schottky and Frenkel pairs, nearly all in halides, and a like calculation of neutral oxygen vacancies was 0.8 eV off."}, "notes": ["Charges from +1 to −1 were calculated, in a supercell of 48 atoms whose images lie 10.2 Å apart. There, at one mean-value k-point, away from Γ, VASP relaxed ten defect structures with PBEsol, and then, with r²SCAN, the best at each charge that the defect held. A relaxation stops, often at its first step in the second functional, once it is predicted to gain under 4 meV more in the first or 8 meV in the second, and that gain is counted. One that runs out of steps may have up to 50 meV left. The size correction (after Kumagai and Oba) uses a static permittivity of 11.5 to 11.7 by axis.", "H₂ is taken as no richer than at 1000 K and 1 bar, and all else is at 0 K.", "Only its likeliest places were calculated, so a lower one may have been missed. Only the nearest neighbours are listed, so longer bonds may be left out.", "The remaining notes are on the crystal's structure and ground state.", "The gap in r²SCAN is typically 20 to 30% too narrow, by our tests."], "values": {"host_band_gap_eV": 1.76, "stable_charges": [1, -1], "transition_levels": [{"charges": "+1/-1", "above_valence_band_eV": 0.82, "below_conduction_band_eV": 0.94}], "formation_energy_with_fermi_level_at_valence_band_top_eV": {"+1": 1.23, "0": 2.71, "-1": 2.87}, "formation_energy_with_fermi_level_in_mid_gap_eV": 1.99, "growth_for_these_energies": {"favours_the_defect": "most", "chemical_potentials_from_elements_at_0_K_eV": {"H": -0.71}, "in_equilibrium_with": ["H₂ gas at 1000 K and 1 bar"]}}, "structure": {"cell": {"a": 5.464, "c": 10.814}, "sites": [["Be", "2a", 0, 0, 0], ["Zn", "2c", 0, 0.5, 0.25], ["Si", "2b", 0, 0, 0.5], ["Si", "2d", 0, 0.5, 0.75], ["As", "8g", 0.2374, 0.248, 0.8802]], "relaxed_in": "r²SCAN", "starting_structure": "a calculated one from the Open Quantum Materials Database"}, "ground_state": {"method": "r²SCAN", "program": "our DFT code", "energy_above_hull_meV_per_atom": 10, "magnetic_order": "none"}, "notes_on_the_results": {"notes": ["Aligned by the mean electrostatic potential, HSE06's valence-band top lies 0.23 eV below r²SCAN's, and its conduction-band bottom 0.12 eV above r²SCAN's, whose gap is 1.42 eV with the supercell's settings. Unless it is said below, a deep level stays put while those edges move, so its depth changes by that edge's shift.", "The level (+1/−1) takes more than one electron at once (negative U), and there the charge 0 lies 0.65 eV higher.", "At a charge of +1, it has 1 As at 1.53 Å and 1 Be at 1.64 Å. At a charge of −1, it has 1 Si at 1.53 Å."]}, "run_times": {"this_property": ["Our DFT code, r²SCAN single point (8 atoms, 75 k-points): 8 s on 4 vCPUs (AMD EPYC).", "Our DFT code, HSE06 single point with band energies (8 atoms, 5×5×5 k-mesh, bands at 4 k-points): 80 s on 16 vCPUs (AMD EPYC).", "Our DFT code, r²SCAN single point with band energies (8 atoms, 128 k-points, bands at 4 k-points): 11 s on 4 vCPUs (AMD EPYC).", "Our DFT code, r²SCAN DFPT Γ-point phonons, permittivity and Born charges with their ground state (8 atoms, 128 k-points, 432-point k-mesh for the density and further k-points of its own for the field's response): 55 s on 16 vCPUs (AMD EPYC).", "pydefect, finite-size charge corrections, 10 runs: 2 to 3 s each on 4 vCPUs (AMD EPYC), summing to 27 s.", "Its runs, timed or not, include those on the perfect crystal, and any on an element, but not those behind its hull of competing phases."]}}